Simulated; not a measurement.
{"formula": "Ca2ZnMoO6", "space_group": "P2_1/c", "property": "electronic permittivity and Born charges", "method": {"name": "HSE06 perturbation theory, with the ions held, on the structure from r²SCAN", "program": "dft", "known_error": "In our tests of HSE06 on 19 crystals without moments, the electronic permittivity was typically 2% from the measured one, and at worst 35% too low."}, "notes": ["The indices and the reflectance, at normal incidence, hold well below the gap and above the vibrations, and the polarisability is by Clausius and Mossotti's relation. A single permittivity is a mean over directions, and the single index and the reflectance follow from the mean electronic permittivity. The principal indices are listed lowest first, and the birefringence is their spread.", "Tensors have x along a and y in the plane of a and b, and a Born tensor is that of the atom at its site's listed position, with a row for each direction of the field. An element's sites are numbered in the structure's order.", "The structure's stability wasn't tested in HSE06.", "The remaining notes are on the crystal's structure and ground state.", "The gap in r²SCAN is typically 20 to 30% too narrow, by our tests."], "structure": {"cell": {"a": 5.393, "b": 5.59, "c": 9.36, "beta": 124.9}, "sites": [["Ca", "4e", 0.2341, 0.0569, 0.7476], ["Zn", "2a", 0, 0, 0], ["Mo", "2d", 0.5, 0, 0.5], ["O", "4e", 0.1667, 0.1906, 0.4546], ["O", "4e", 0.2618, 0.716, 0.4483], ["O", "4e", 0.3533, 0.03, 0.2599]], "relaxed_in": "r²SCAN", "starting_structure": "a calculated one from the Alexandria database"}, "values": {"electronic_permittivity": 4.59, "refractive_index": 2.14, "principal_refractive_indices": [2.122, 2.15, 2.153], "birefringence": 0.03, "reflectance_below_the_gap": 0.132, "electronic_polarisability_Å3_per_formula_unit": 15.0, "electronic_permittivity_tensor": [[4.57, 0, 0.07], [0, 4.62, 0], [0.07, 0, 4.57]], "born_charges_e": [{"site": "Ca", "mean": 2.45, "tensor": [[2.49, 0.12, 0.17], [0.2, 2.45, 0.12], [-0.09, 0.29, 2.41]]}, {"site": "Zn", "mean": 3.11, "tensor": [[3.02, 0.34, -0.45], [-0.34, 3.19, 0], [0.47, 0.13, 3.11]]}, {"site": "Mo", "mean": 7.64, "tensor": [[7.64, 0.34, 0.3], [0.03, 7.66, -0.15], [-0.05, -0.06, 7.61]]}, {"site": "O1", "mean": -2.58, "tensor": [[-3.37, 1.11, -0.32], [1.14, -2.58, 0.29], [-0.36, 0.17, -1.8]]}, {"site": "O2", "mean": -2.63, "tensor": [[-2.5, -1.2, -0.35], [-1.18, -3.57, -0.52], [-0.36, -0.46, -1.84]]}, {"site": "O3", "mean": -2.61, "tensor": [[-1.96, -0.02, 0.57], [0.13, -1.73, 0.25], [0.6, 0.29, -4.13]]}]}, "ground_state": {"method": "r²SCAN", "program": "dft", "energy_above_hull_meV_per_atom": 33, "magnetic_order": "none"}, "run_times": {"this_property": ["HSE06 single point (20 atoms, 24 k-points): 23 s on 16 vCPUs (Intel Xeon).", "HSE06 DFPT permittivity and Born charges with their ground state (20 atoms, 24 k-points, further k-points of its own for the field's response): 3.7 min on 16 vCPUs (Intel Xeon).", "Together these used 66 vCPU-minutes."]}}